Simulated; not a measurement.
{"formula": "K2Cd2IrO6", "space_group": "C2/m", "property": "magnetic ground state among collinear orders", "method": {"name": "r²SCAN", "program": "dft", "known_error": "On insulators without a U in our tests, it told rightly whether a magnet has a net moment or is an antiferromagnet in 124 of 135, missed measured ordered moments by 0.4 μB on average, and gave an order to 9 of 22 that really have none. Its competing phases and elements may have used any of our builds. Put on one zero, their energies agreed within 0.13 meV per atom in nine of ten, but about one magnetic run in fifty ended in another state."}, "notes": ["The moments are spins alone, and a site's is that within a sphere whose radius is about 0.4 of its atom's shortest bond. That holds only a third to three quarters of a 4d or 5d ion's spin.", "A label such as O1 counts that element's sites, in the structure's order.", "The values with spin–orbit coupling rest on a further run, with no atom moved and the spins started along c. All the others leave it out.", "The magnetic orders were compared without spin–orbit coupling, which is strong on Ir, and can change which is lowest."], "caution": "Some of these results are doubtful; see the notes after them.", "values": {"magnetic_order": "antiferromagnetic", "kind_of_order_is_decided_in_this_method": true, "net_moment_μB_per_formula_unit": 0.0, "site_moments_μB": {"Ir": [1.11, -1.11], "O1": [0.13, -0.13], "O2": [0.13, -0.13]}, "with_spin_orbit": {"sizes_of_spin_moments_μB": {"Ir": 1.03}}, "without_it_on_the_same_k_points": {"sizes_of_spin_moments_μB": {"Ir": 1.11}}, "list_of_orders": [{"order": "the ground state's order (spins opposed in all of the Ir–Ir pairs at 5.64 Å and all at 6.43 Å)", "energy_meV_per_magnetic_atom": -106}, {"order": "spins opposed in all of the Ir–Ir pairs at 5.64 Å and none at 6.43 Å", "energy_meV_per_magnetic_atom": -105}, {"order": "spins opposed in half of the Ir–Ir pairs at 5.64 Å and all at 6.43 Å", "energy_meV_per_magnetic_atom": -87}, {"order": "spins opposed in half of the Ir–Ir pairs at 5.64 Å and none at 6.43 Å", "energy_meV_per_magnetic_atom": -86}, {"order": "parallel spins", "energy_meV_per_magnetic_atom": 0}]}, "structure": {"cell": {"a": 5.811, "b": 9.668, "c": 6.418, "beta": 108.76}, "sites": [["K", "4g", 0, 0.177, 0], ["Cd", "4h", 0, 0.3382, 0.5], ["Ir", "2c", 0, 0, 0.5], ["O", "4i", 0.2168, 0, 0.3212], ["O", "8j", 0.2012, 0.1442, 0.678]], "relaxed_in": "r²SCAN", "starting_structure": "a calculated one from the Alexandria database"}, "ground_state": {"method": "r²SCAN", "program": "dft", "energy_above_hull_meV_per_atom": 35}, "notes_on_the_results": {"notes": ["By their coarse meshes of k-points, the list's energies can be several meV off.", "Spins are opposed in all of the Ir–Ir pairs at 5.64 Å and in none at 5.81 Å.", "This is the lowest state found from seven collinear starts. The list's distances and energies, per Ir, are from rougher runs with fewer k-points, on the structure relaxed from parallel spins. With the two compared states relaxed and with the full k-points, this state lies 108 meV per Ir below parallel spins. The list leaves out further states, from −1.2 up. In the list, the state at 0 is a metal.", "Without a U, the gap in r²SCAN of a compound with moments on an open d shell can be several times too narrow."]}}